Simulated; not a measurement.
{"formula": "Hf2ON2", "space_group": "P1", "property": "point defect", "of": {"defect": "Nb on Hf's site", "site": ["Hf", "1a", 0.0036, 0.509, 0.5024]}, "method": {"name": "HSE06 supercell at one k-point, with the atoms held where r²SCAN left them after a search in PBEsol, and corrected for its size", "program": "VASP 6.6.1, with our DFT code for the band gap and the permittivities, and pydefect 0.10.1 for the correction"}, "notes": ["Charges from +1 to −3 were calculated, in a supercell of 80 atoms whose images lie 10.0 Å apart. There, at one mean-value k-point, away from Γ, VASP relaxed 22 defect structures with PBEsol, and then, with r²SCAN, the best at each charge that the defect held. A relaxation stops, often at its first step in the second functional, once it is predicted to gain under 4 meV more in the first or 8 meV in the second, and that gain is counted. One that runs out of steps may have up to 50 meV left. The size correction (after Kumagai and Oba) uses a static permittivity of 23 to 25 by axis. Of three sites it is on the one that is lowest at a charge of +1, by 0.01 and 0.43 eV in PBEsol. Its other charges were started only there, and on another site its levels may differ. Of the 16 sites that Hf has, only three were calculated.", "VASP then ran HSE06 on six of the defect's structures and on the perfect cell, with the atoms held. Those are the states that were stable in r²SCAN or might become so, with any other spin that lay lowest in PBEsol but that neither of the two could hold, and the hybrid hasn't tested any other charge. The valence-band top is the perfect cell's highest level, moved by r²SCAN's step from its k-point to the true top, and the gap of 3.2 eV is HSE06's by our DFT code. These values leave out spin–orbit coupling, which hardly changes the ground state's gap.", "Each charge's spin was chosen at a k-point that splits degenerate levels, and in PBEsol unless another came close there, so a higher one may be the true one. Only the nearest neighbours are listed, so longer bonds may be left out.", "The remaining notes are on the crystal's structure and ground state.", "The gap in r²SCAN is typically 20 to 30% too narrow, by our tests."], "caution": "Some of these results are doubtful; see the notes after them.", "structure": {"cell": {"a": 8.689, "b": 8.705, "c": 8.704, "alpha": 109.6, "beta": 109.45, "gamma": 109.24}, "sites": [["Hf", "1a", 0, 0, 0], ["Hf", "1a", 0.0036, 0.509, 0.5024], ["Hf", "1a", 0.0485, 0.2622, 0.7332], ["Hf", "1a", 0.2193, 0.4714, 0.1884], ["Hf", "1a", 0.2426, 0.21, 0.4716], ["Hf", "1a", 0.2614, 0.7278, 0.9696], ["Hf", "1a", 0.2842, 0.9717, 0.7633], ["Hf", "1a", 0.4716, 0.1842, 0.2251], ["Hf", "1a", 0.4976, 0.427, 0.9391], ["Hf", "1a", 0.5028, 0.9376, 0.4332], ["Hf", "1a", 0.5329, 0.755, 0.7152], ["Hf", "1a", 0.7135, 0.4679, 0.6879], ["Hf", "1a", 0.7543, 0.712, 0.4826], ["Hf", "1a", 0.7638, 0.2411, 0.983], ["Hf", "1a", 0.7929, 0.9817, 0.2628], ["Hf", "1a", 0.966, 0.6921, 0.2267], ["O", "1a", 0.2181, 0.737, 0.2147], ["O", "1a", 0.2675, 0.2728, 0.2509], ["O", "1a", 0.4764, 0.4942, 0.7071], ["O", "1a", 0.5198, 0.995, 0.7045], ["O", "1a", 0.7063, 0.6915, 0.2039], ["O", "1a", 0.7351, 0.9845, 0.0087], ["O", "1a", 0.7841, 0.9939, 0.5165], ["O", "1a", 0.9798, 0.4867, 0.7519], ["N", "1a", 0.0088, 0.2545, 0.4631], ["N", "1a", 0.023, 0.7732, 0.5079], ["N", "1a", 0.0232, 0.9498, 0.2317], ["N", "1a", 0.2067, 0.9504, 0.9643], ["N", "1a", 0.2442, 0.1803, 0.7019], ["N", "1a", 0.2885, 0.71, 0.7361], ["N", "1a", 0.2988, 0.4987, 0.9874], ["N", "1a", 0.4777, 0.6789, 0.4401], ["N", "1a", 0.4879, 0.1847, 0.4888], ["N", "1a", 0.5248, 0.9567, 0.2013], ["N", "1a", 0.5279, 0.2348, 0.0209], ["N", "1a", 0.7202, 0.4496, 0.4306], ["N", "1a", 0.7634, 0.4649, 0.9413], ["N", "1a", 0.7921, 0.7531, 0.7483], ["N", "1a", 0.9758, 0.2032, 0.9232], ["N", "1a", 0.9959, 0.4529, 0.2464]], "relaxed_in": "r²SCAN", "starting_structure": "a calculated one from the Materials Project"}, "values": {"host_band_gap_eV": 3.17, "stable_charges": [1, 0, -2], "further_charges_may_be_stable": true, "transition_levels": [{"charges": "+1/0", "above_valence_band_eV": 2.69, "below_conduction_band_eV": 0.47}, {"charges": "0/-2", "above_valence_band_eV": 3.09, "below_conduction_band_eV": 0.08}]}, "ground_state": {"method": "r²SCAN", "program": "our DFT code", "energy_above_hull_meV_per_atom": 0, "magnetic_order": "none"}, "notes_on_the_results": {"notes": ["As the Fermi level rises through the gap, the defect's charge goes from +1 to 0, then −2. (+1/0) lies 2.69 eV above the valence-band top and 0.47 eV below the conduction-band bottom. (0/−2) lies 3.09 eV above the valence-band top and 0.08 eV below the conduction-band bottom. It takes more than one electron at once, but there the charge −1 lies 0.02 eV higher, so near that a negative U isn't shown.", "Counting from the valence-band top, the study from r²SCAN's energies, in the same gap, has (+1/0) at 2.65 eV; (0/−2) unsettled at 3.08 eV. That study's energy at a charge of 0 isn't plain r²SCAN's, whose self-interaction tends to spread a carrier. The trapped electron's energy is taken from its orbital, as calculated in the same structure without that carrier.", "At a charge of +1, it has 5 N at 1.98 to 2.18 Å and 1 O at 2.40 Å, where Hf had 5 N at 2.09 to 2.23 Å and 1 O at 2.31 Å. At a charge of 0, with one unpaired electron and 77% of the atoms' spin on one Nb, it has 5 N at 2.07 to 2.25 Å and 1 O at 2.39 Å, where Hf had 5 N at 2.09 to 2.23 Å and 1 O at 2.31 Å. At a charge of −2, with one unpaired electron and 77% of the atoms' spin on one Nb, it has 4 N at 2.04 to 2.36 Å and 1 O at 2.38 Å, where Hf had 5 N at 2.09 to 2.23 Å and 1 O at 2.31 Å (of which 1 N is now 2.65 Å away), and lies 0.4 Å off the site.", "With self-interaction taken out, the study in r²SCAN traps an electron 0.52 eV from the conduction-band bottom, at a charge of 0. Methods can differ by half an eV or more on such a carrier, even on one structure.", "Where Nb has a partly filled d or f shell, its levels are less sure, since its structures and spins come from semilocal functionals, and a hybrid too can misplace such a shell. That near the conduction-band bottom, and at so high a charge, (0/−2) may not lie in the gap at all, given the error of the correction for the cell's size.", "HSE06 often makes so wide a gap too narrow, by a few tenths of an eV or, in the widest, by over 2 eV, so levels may lie further from one edge or both than is given, and one just inside the true gap may be missed.", "Another form of this crystal is 2 meV per atom lower, so this one may be unstable to a distortion that this supercell can't hold."], "on_the_method": {"known_error": "Twenty donors' levels were 0.13 eV from measured ones on average, but the eight deeper than 0.1 eV were 0.3 off and the worst 1.2."}}, "run_times": {"this_property": ["Our DFT code, r²SCAN single point (40 atoms, 3×3×3 k-mesh): 23 s on 16 vCPUs (AMD EPYC).", "Our DFT code, HSE06 single point with band energies (40 atoms, 3×3×3 k-mesh, bands at 1 k-point): 13 min on 32 vCPUs (Intel Xeon).", "Our DFT code, r²SCAN single point with band energies (40 atoms, 48 k-points, bands at 4 k-points): 51 s on 16 vCPUs (AMD EPYC).", "Our DFT code, r²SCAN DFPT Γ-point phonons, permittivity and Born charges with their ground state (40 atoms, 3×3×3 k-mesh, further k-points of its own for the field's response): 11 min on 16 vCPUs (AMD EPYC).", "pydefect, finite-size charge corrections, 34 runs: 2 to 5 s each on 4 vCPUs, summing to 86 s.", "Its runs, timed or not, include those on the perfect crystal, and the semilocal search for the defect's structures."]}}